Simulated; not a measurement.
{"material": "amorphous SiO₂/largely crystalline HfO₂ with an oxide layer of 50% Li and 50% P", "family": "dipole layers between amorphous silica and largely crystalline hafnia", "design": {"dopant": "Li", "codopant": "P", "share": 50}, "added_cations_1e14_per_cm2": {"Li": 3.63, "P": 3.63}, "method": "Learned potentials made this structure. NEP89 quenched the two films, and PET-MAD relaxed them, and then, with every mass set to 25 u, melted the middle of the stack at 5000 K, held it at 3200 K for 4.5 ps, cooled it to 1400 K in 9 ps and then to 100 K, and relaxed it. r²SCAN at 500 eV (PAW, Γ point, dipole correction) then relaxed it for up to 12 steps, towards 0.12 eV/Å. Atoms tagged 0 stayed where the potentials put them, and those tagged 2 moved as one body. The undoped stacks' and crystalline oxides' values were calculated beforehand in the DFT code, with the same PAW files. A threshold shift is the vacuum step of a blank, which is the same stack with a layer of HfO₂, less this stack's. In trials with P alone, no chain of bonds joined the silica to the hafnia in 3 of 16 cells. The shift of such a cell is that of two separate faces with the oxide between them, and not of a bonded gate stack.", "check_against_measurements": "This method missed its check: for six elements, differences between mean shifts were 0.32 V off, where 0.25 was allowed and predicting no change gives 0.44. That supports a large change's direction, and not its size. The other quantities are unchecked. No measured shift was compared for Li. No measured shift was compared for P.", "limits": "There is no silicon channel, gate metal or fixed charge, and the layer was put at the interface by hand. The potentials have no explicit long-range electrostatics. PET-MAD's energies favour large dipoles more than r²SCAN's do, so it probably exaggerates differences between layers. The slab's free faces can set its gap. The melt's height is fixed by an assumed volume for each oxide, which the added thickness mostly repeats.", "note": "This is one small glass. Its step scatters from glass to glass by 0.6 to 1.2 V, depending on the layer, so only the mean of many is a prediction. A state's shares are as the DFT code divides it among the atoms, and another division would give other shares.", "zero_of_the_shifts": "The blank only adds HfO₂ to HfO₂, which should shift nothing, yet its vacuum step lies 0.26 ± 0.05 V from that of the stack with no layer, for an unknown cause. So the zero of these shifts is unsure by about that much, and those from the blank were mostly more negative than the measured ones.", "threshold_shift_of_all_cells_V": {"mean": -0.717, "standard_error": 0.1, "cells": 127, "mean_from_the_stack_with_no_layer": -0.445}, "r2SCAN": {"vacuum_step_hafnia_less_silica_eV": 0.07, "slab_gap_eV": 4.237, "highest_filled_state_shares": {"Si": 0.0, "O": 0.96, "Hf": 0.04, "Li": 0.0, "P": 0.0}, "lowest_empty_state_shares": {"Si": 0.27, "O": 0.67, "Hf": 0.05, "Li": 0.01, "P": 0.0}, "threshold_shift_V": -1.337, "largest_force_left_eV_per_angstrom": 0.413, "dopants": {"Li": {"effective_coordination_number": 2.95, "oxygen_bond_angstrom": 1.963, "share_of_its_oxygens_on_Si": 0.2, "share_of_its_oxygens_on_Hf": 0.8}, "P": {"effective_coordination_number": 3.94, "oxygen_bond_angstrom": 1.534, "share_of_its_oxygens_on_Si": 0.38, "share_of_its_oxygens_on_Hf": 0.5}}, "Si_O_Si_bridges": 42, "oxygens_on_one_Si": 12, "O_O_bonds": 0}, "structure_from_the_learned_potentials": {"cell_angstrom": [10.5, 10.5, 29.0], "elements": "Si O Si O O O O O O Si O O Si O O O Si O O O Si O O O Si O O O O O Si O Si Si Si Si Si Si O O O O O Si Si O O O Si O O Si O Si Si O O Si O Si O O O O Si O O O O O Si O O O O Hf O O O O Hf O O Hf O Hf Hf O O O O O Hf O Hf O Hf O Hf Hf Hf O Hf O Hf O Hf O Hf O O Hf O O Hf O Hf O O O O O O Hf Hf Hf Hf O O O O Hf O O O O O O O O O Hf O O O Li O O Li Li O P O Li O O O P O P O O O P", "tags": "11010110011110111000000011111010111100011100100100101001100110111001000112222112122212121111211211121212221122211211221112111221122222221111221211111111111111111111", "positions_angstrom": [[9.485, 4.66, 12.855], [6.704, 9.513, 15.88], [9.562, 9.841, 6.543], [10.39, 7.662, 12.131], [8.583, 8.67, 5.935], [10.263, 3.958, 11.659], [0.131, 1.394, 11.516], [3.155, 3.699, 8.098], [9.185, 4.072, 5.838], [3.22, 6.235, 11.492], [0.658, 0.159, 9.185], [9.657, 9.666, 10.886], [7.718, 7.534, 9.67], [2.905, 9.26, 7.83], [2.941, 10.168, 10.248], [6.687, 2.737, 10.471], [1.92, 9.6, 9.172], [1.441, 1.63, 7.534], [7.373, 2.01, 6.017], [2.531, 6.176, 7.548], [7.741, 3.559, 6.469], [5.068, 5.57, 7.828], [2.299, 7.861, 5.607], [6.284, 1.317, 8.289], [10.004, 0.597, 10.239], [1.373, 2.98, 9.853], [9.321, 7.279, 9.722], [5.968, 4.538, 12.025], [4.619, 8.487, 14.972], [8.574, 0.166, 7.56], [6.341, 8.753, 11.998], [7.752, 3.458, 8.125], [3.616, 9.454, 11.521], [7.396, 2.235, 9.158], [6.036, 2.926, 11.916], [5.577, 9.854, 14.756], [7.122, 0.737, 7.032], [2.515, 6.272, 5.93], [0.587, 4.054, 7.553], [3.166, 10.283, 12.806], [4.692, 2.137, 12.08], [3.536, 5.596, 10.025], [2.121, 0.061, 5.629], [1.067, 1.28, 5.965], [6.823, 5.854, 11.748], [4.037, 5.784, 5.453], [10.129, 0.573, 5.63], [1.214, 8.254, 9.805], [3.575, 5.255, 8.382], [0.416, 9.106, 7.054], [8.303, 5.584, 12.335], [7.108, 8.424, 6.634], [0.008, 5.711, 13.667], [5.492, 5.781, 6.267], [1.964, 9.177, 6.504], [7.44, 8.653, 10.815], [5.183, 9.521, 11.211], [1.657, 3.068, 8.27], [7.347, 8.009, 8.193], [0.918, 2.829, 11.398], [6.958, 6.182, 10.154], [6.373, 9.893, 6.474], [3.375, 7.829, 11.526], [2.035, 2.806, 12.515], [10.297, 8.219, 10.581], [0.985, 2.749, 5.256], [1.237, 5.369, 5.382], [8.77, 1.489, 9.684], [6.233, 7.219, 6.001], [6.572, 4.59, 5.941], [0.334, 4.105, 5.953], [6.148, 7.172, 12.425], [7.608, 7.014, 20.165], [2.378, 8.182, 21.924], [0.615, 3.249, 23.739], [4.127, 7.068, 22.211], [5.873, 5.662, 21.725], [9.128, 6.918, 17.984], [4.474, 1.983, 20.116], [7.631, 0.442, 23.676], [9.218, 5.814, 19.579], [4.123, 3.253, 23.737], [0.622, 0.44, 23.682], [4.121, 1.818, 22.212], [4.866, 9.614, 18.89], [0.627, 7.066, 22.217], [8.066, 3.224, 17.686], [7.619, 3.251, 23.735], [6.109, 2.343, 18.118], [0.769, 6.968, 16.069], [1.847, 4.199, 18.678], [0.415, 1.481, 20.049], [9.37, 4.401, 23.312], [2.779, 7.218, 17.868], [3.391, 1.657, 13.522], [2.366, 0.405, 21.727], [5.839, 0.693, 19.432], [9.245, 1.559, 17.936], [6.277, 7.403, 15.706], [2.369, 4.4, 23.312], [2.54, 5.918, 19.39], [5.871, 2.933, 21.917], [0.707, 2.657, 18.514], [4.12, 5.692, 23.678], [0.617, 1.815, 22.21], [4.134, 8.501, 23.739], [5.642, 3.74, 19.788], [7.316, 4.549, 19.057], [5.872, 4.402, 23.306], [7.627, 8.501, 23.737], [5.878, 8.185, 21.916], [5.971, 7.93, 19.359], [8.116, 7.188, 15.124], [9.37, 5.661, 21.732], [9.034, 0.498, 19.63], [6.491, 9.585, 13.369], [9.38, 9.654, 23.308], [9.381, 8.183, 21.924], [4.267, 4.847, 19.277], [10.482, 10.238, 15.88], [6.031, 7.128, 17.598], [0.632, 8.498, 23.744], [3.847, 5.532, 12.836], [2.543, 7.628, 15.937], [9.476, 6.312, 16.207], [7.622, 1.817, 22.206], [5.88, 9.65, 23.307], [7.344, 2.56, 15.593], [1.762, 1.096, 14.768], [5.875, 0.408, 21.725], [7.618, 5.694, 23.684], [7.627, 7.068, 22.212], [4.124, 0.442, 23.681], [2.368, 2.929, 21.927], [9.376, 0.408, 21.721], [2.364, 5.657, 21.729], [0.608, 6.571, 20.035], [8.945, 4.446, 16.444], [9.693, 3.935, 18.89], [4.175, 7.286, 20.111], [0.621, 5.69, 23.689], [2.379, 9.651, 23.313], [7.63, 1.788, 20.12], [9.369, 2.936, 21.919], [5.605, 5.652, 14.714], [5.46, 2.31, 15.862], [2.379, 9.655, 16.305], [1.612, 5.977, 11.802], [8.602, 10.205, 15.61], [0.119, 0.714, 13.688], [7.068, 2.402, 13.082], [1.366, 0.297, 16.054], [8.864, 1.106, 14.218], [3.201, 8.788, 18.947], [4.18, 3.575, 14.454], [3.22, 5.778, 15.252], [1.509, 1.324, 17.213], [8.071, 2.365, 14.264], [1.764, 7.597, 13.788], [4.22, 5.106, 14.33], [9.028, 3.589, 13.974], [7.466, 9.756, 19.373], [4.871, 0.801, 14.802], [0.887, 6.787, 12.922]]}, "structure_after_r2SCAN": {"cell_angstrom": [10.5, 10.5, 29.0], "elements": "Si O Si O O O O O O Si O O Si O O O Si O O O Si O O O Si O O O O O Si O Si Si Si Si Si Si O O O O O Si Si O O O Si O O Si O Si Si O O Si O Si O O O O Si O O O O O Si O O O O Hf O O O O Hf O O Hf O Hf Hf O O O O O Hf O Hf O Hf O Hf Hf Hf O Hf O Hf O Hf O Hf O O Hf O O Hf O Hf O O O O O O Hf Hf Hf Hf O O O O Hf O O O O O O O O O Hf O O O Li O O Li Li O P O Li O O O P O P O O O P", "tags": "11010110011110111000000011111010111100011100100100101001100110111001000112222112122212121111211211121212221122211211221112111221122222221111221211111111111111111111", "positions_angstrom": [[9.435, 4.628, 12.803], [6.828, 9.256, 15.738], [9.562, 9.841, 6.543], [10.339, 7.671, 12.062], [8.583, 8.67, 5.935], [10.273, 3.839, 11.716], [0.148, 1.315, 11.498], [3.155, 3.699, 8.098], [9.185, 4.072, 5.838], [3.174, 6.204, 11.468], [0.719, 0.159, 9.16], [9.622, 9.633, 10.723], [7.754, 7.457, 9.628], [2.905, 9.26, 7.83], [2.957, 10.164, 10.267], [6.844, 2.601, 10.548], [1.953, 9.589, 9.186], [1.441, 1.63, 7.534], [7.373, 2.01, 6.017], [2.531, 6.176, 7.548], [7.741, 3.559, 6.469], [5.068, 5.57, 7.828], [2.299, 7.861, 5.607], [6.284, 1.317, 8.289], [10.041, 0.579, 10.183], [1.355, 2.965, 9.846], [9.359, 7.212, 9.627], [5.77, 4.491, 11.758], [4.638, 8.319, 14.995], [8.574, 0.166, 7.56], [6.324, 8.622, 11.919], [7.752, 3.458, 8.125], [3.68, 9.394, 11.481], [7.443, 2.213, 9.15], [5.998, 2.892, 11.876], [5.588, 9.656, 14.728], [7.122, 0.737, 7.032], [2.515, 6.272, 5.93], [0.587, 4.054, 7.553], [3.329, 10.174, 12.813], [4.748, 1.965, 12.01], [3.518, 5.578, 10.002], [2.121, 0.061, 5.629], [1.067, 1.28, 5.965], [6.738, 5.746, 11.592], [4.037, 5.784, 5.453], [10.129, 0.573, 5.63], [1.233, 8.236, 9.774], [3.575, 5.255, 8.382], [0.416, 9.106, 7.054], [8.207, 5.41, 12.181], [7.108, 8.424, 6.634], [-0.061, 5.716, 13.568], [5.492, 5.781, 6.267], [1.964, 9.177, 6.504], [7.519, 8.5, 10.844], [5.223, 9.366, 11.029], [1.657, 3.068, 8.27], [7.347, 8.009, 8.193], [0.949, 2.744, 11.403], [6.959, 6.103, 10.014], [6.373, 9.893, 6.474], [3.355, 7.788, 11.495], [2.115, 2.696, 12.455], [10.291, 8.19, 10.498], [0.985, 2.749, 5.256], [1.237, 5.369, 5.382], [8.864, 1.51, 9.59], [6.233, 7.219, 6.001], [6.572, 4.59, 5.941], [0.334, 4.105, 5.953], [6.077, 7.043, 12.308], [7.634, 6.814, 20.082], [2.369, 7.99, 21.858], [0.606, 3.057, 23.673], [4.118, 6.876, 22.144], [5.864, 5.47, 21.659], [9.142, 6.42, 17.792], [4.46, 1.779, 20.059], [7.622, 0.25, 23.61], [9.231, 5.623, 19.551], [4.114, 3.061, 23.671], [0.613, 0.248, 23.616], [4.112, 1.626, 22.146], [4.857, 9.415, 18.842], [0.618, 6.874, 22.151], [8.004, 3.013, 17.728], [7.61, 3.06, 23.669], [6.086, 2.047, 18.04], [0.678, 6.91, 15.992], [1.584, 4.207, 18.484], [0.344, 1.386, 19.882], [9.361, 4.209, 23.246], [2.712, 7.106, 17.831], [3.475, 1.578, 13.523], [2.357, 0.213, 21.661], [5.837, 0.481, 19.408], [9.097, 1.292, 17.841], [6.353, 7.179, 15.691], [2.36, 4.208, 23.246], [2.474, 5.762, 19.339], [5.862, 2.741, 21.851], [0.488, 2.627, 18.285], [4.111, 5.5, 23.612], [0.608, 1.623, 22.144], [4.125, 8.309, 23.673], [5.546, 3.564, 19.749], [7.078, 4.408, 18.826], [5.863, 4.21, 23.24], [7.618, 8.309, 23.671], [5.869, 7.993, 21.849], [5.982, 7.759, 19.321], [8.087, 6.465, 15.16], [9.361, 5.469, 21.665], [9.047, 0.31, 19.576], [6.408, 9.46, 13.277], [9.371, 9.462, 23.242], [9.372, 7.991, 21.857], [4.084, 4.553, 19.242], [10.475, 10.206, 15.525], [6.03, 6.962, 17.556], [0.623, 8.306, 23.678], [3.749, 5.478, 12.802], [2.482, 7.517, 15.919], [9.652, 5.749, 16.103], [7.614, 1.625, 22.14], [5.871, 9.458, 23.241], [7.252, 2.808, 15.67], [1.841, 1.061, 14.692], [5.866, 0.217, 21.659], [7.609, 5.502, 23.618], [7.618, 6.876, 22.145], [4.115, 0.25, 23.614], [2.359, 2.737, 21.861], [9.367, 0.216, 21.654], [2.355, 5.465, 21.663], [0.572, 6.47, 19.988], [9.669, 3.784, 16.69], [9.426, 3.649, 19.185], [4.175, 7.073, 20.036], [0.612, 5.498, 23.623], [2.37, 9.459, 23.246], [7.619, 1.597, 20.054], [9.36, 2.744, 21.852], [5.494, 5.553, 14.661], [5.533, 1.93, 16.176], [2.299, 9.55, 16.199], [1.548, 5.976, 11.711], [8.593, 10.212, 15.628], [-0.037, 0.7, 13.823], [6.964, 2.688, 13.193], [1.344, 0.222, 15.912], [8.671, 1.233, 14.286], [3.215, 8.591, 19.014], [4.089, 3.49, 14.341], [3.087, 5.644, 15.206], [1.365, 1.188, 17.108], [7.965, 2.538, 14.347], [1.718, 7.562, 13.726], [4.116, 5.017, 14.284], [8.994, 3.721, 14.08], [7.453, 9.539, 19.354], [4.953, 0.645, 14.849], [0.84, 6.787, 12.842]]}, "run_times": ["melt and quench of 2 cells with the learned potential PET-MAD, 64 runs (164 atoms): 2,331 to 5,961 s each on 4 vCPUs (AMD EPYC, Intel Xeon).", "r²SCAN relaxation, 128 runs (164 atoms): 110 to 1,378 s each on 16 vCPUs (AMD EPYC, Intel Xeon).", "HSE06 single point, 4 runs (164 atoms): 411 to 694 s each on 16 vCPUs (AMD EPYC, Intel Xeon)."]}